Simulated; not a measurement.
{"formula": "Sr2P2Se6", "space_group": "P2_1/c", "property": "Bader charges", "method": {"name": "r²SCAN+rVV10, with Bader's analysis of the density", "program": "our DFT code", "known_error": "In our tests on over 100 crystals, our DFT code's and VASP's mean charges of an element differed by 0.01 e in the median, and by about 0.3 e at most, in perchlorates, where our DFT code's match a calculation with all the electrons."}, "notes": ["Sites are numbered by element in the order of the structure's list, and are given only where an element's atoms differ by 0.05 e or more.", "A Bader charge is not an oxidation state: in a salt it's usually smaller, and in an alloy it also counts how the atoms share the space.", "Our own script averages the atoms' charges, and gives any maximum of the density on a bond between two like atoms of a non-metal or metalloid to those atoms.", "The remaining notes are on the crystal's structure and ground state.", "The gap in r²SCAN+rVV10 is typically 20 to 30% too narrow, by our tests."], "structure": {"cell": {"a": 6.984, "b": 7.794, "c": 11.883, "beta": 124.42}, "sites": [["Sr", "4e", 0.213, 0.1084, 0.2511], ["P", "4e", 0.1227, 0.6064, 0.0636], ["Se", "4e", 0.109, 0.1965, 0.9461], ["Se", "4e", 0.28, 0.6996, 0.959], ["Se", "4e", 0.3676, 0.0018, 0.7655]], "relaxed_in": "r²SCAN+rVV10", "starting_structure": "a measured one from the Crystallography Open Database"}, "values": {"mean_charges_e": {"Sr": 1.54, "P": 0.41, "Se": -0.65}, "charges_of_unlike_sites_e": {"Se1": -0.68, "Se2": -0.65, "Se3": -0.62}, "mean_basin_volumes_Å3": {"Sr": 19.6, "P": 14.7, "Se": 33.0}}, "ground_state": {"method": "r²SCAN+rVV10", "program": "our DFT code", "energy_above_hull_meV_per_atom": 0, "magnetic_order": "none"}, "run_times": {"this_property": ["Our DFT code, r²SCAN+rVV10 single point with Bader charges (20 atoms, 72 k-points): 19 s on 16 vCPUs (AMD EPYC)."]}}